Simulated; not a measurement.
{"formula": "K2LiAlF6", "space_group": "R-3m", "property": "orbital make-up of the electronic states", "method": {"name": "r²SCAN, with Löwdin's projections of the states", "program": "our DFT code", "known_error": "In our tests on 61 crystals, our DFT code and VASP agreed within 0.05 eV on a centre and 1 point on a share nine times in ten, but another choice of orbitals often changes a share by 10 to 60% of itself, and typically moves a centre by 0.1 eV, or by 0.3 for an early metal's d and 0.7 for a metal's p."}, "notes": ["Our DFT code projects the states on free atoms' orbitals, made orthogonal by Löwdin's method, and our own script averages over energy, so counts and shares are approximate.", "A shell's centre is the mean energy of the middle 80% of its filled states, over all its element's atoms, and its marks are the means around their 10% and 90% points. Its count includes its share of the bonds, so a formally empty shell has one too.", "What a shell has below the lowest energy that is counted, as in the 2s bands of N, O and F, is left out, so its count can be short.", "Energies are from the valence-band top, and states are counted down to −12 eV, or −17 for K 3p. A shell may have gaps between its marks, so its centre is a mean and needn't be a level. Weight in a distant band can pull a mark far out, and the centre too.", "The shares of the highest filled and the lowest empty state are means over any states that are degenerate with them. Those within 0.3 eV can differ, since a flatter band nearby can outweigh that state.", "The remaining notes are on the crystal's structure and ground state.", "The gap of a halide in r²SCAN is typically 25 to 35% too narrow, by our tests."], "caution": "Some of these results are doubtful; see the notes after them.", "values": {"filled_shells": {"K 3p": {"electrons_per_atom": 6.0, "centre_eV": -9.25, "lower_mark_eV": -9.4, "upper_mark_eV": -9.1}, "Al 3p": {"electrons_per_atom": 0.5, "centre_eV": -2.81, "lower_mark_eV": -4.8, "upper_mark_eV": -1.9}, "F 2p": {"electrons_per_atom": 5.8, "centre_eV": -1.45, "lower_mark_eV": -3.1, "upper_mark_eV": -0.3}}, "shares_within_0.3_eV_of_the_valence_band_top_percent": {"F 2p": 99}, "shares_within_0.3_eV_of_the_conduction_band_bottom_percent": {"F 2p": 1, "the rest": 98}, "shares_of_the_highest_filled_state_percent": {"F 2p": 100}, "shares_of_the_lowest_empty_state_percent": {"the rest": 100}}, "structure": {"cell": {"a": 5.588, "c": 27.417}, "sites": [["K", "6c", 0, 0, 0.1276], ["K", "6c", 0, 0, 0.2814], ["Li", "6c", 0, 0, 0.4033], ["Al", "3a", 0, 0, 0], ["Al", "3b", 0, 0, 0.5], ["F", "18h", 0.1493, 0.8507, 0.4606], ["F", "18h", 0.1542, 0.8458, 0.0379]], "relaxed_in": "r²SCAN", "starting_structure": "a measured one from the Crystallography Open Database"}, "ground_state": {"method": "r²SCAN", "program": "our DFT code", "energy_above_hull_meV_per_atom": 5, "magnetic_order": "none"}, "notes_on_the_results": {"notes": ["The highest energy at which K 3p holds most of the states is −9.08 eV, and the next band begins 4.50 eV above that.", "The rest of the states lies in shells that aren't named, such as most elements' outer s, or in no orbital, as between the atoms. At the conduction-band bottom it is so large that the named shells are a poor description. Most metals' empty p shells aren't projected on, so their neighbours' counts and shares take in part of that weight.", "The remaining notes are on the crystal's structure and ground state.", "The crystal lies 5 meV per atom above another structure of this formula, a measured one (COD 6000427) in space group Fm-3m."]}, "run_times": {"this_property": ["Our DFT code, r²SCAN single point with density of states (20 atoms, 6×6×6 k-mesh, 12×12×12 k-mesh for the density of states): 31 s on 16 vCPUs (AMD EPYC)."]}}